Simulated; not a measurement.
{"formula": "Sr3LaMn2W2O12", "space_group": "P1", "property": "a calculation that gave no result", "of": {"calculation": "a search for hops corrected in HSE06", "settings": {"ion": "O", "by": "vacancy", "directions": 1}}, "method": {"name": "a search for hops corrected in HSE06, for the crystal as relaxed in r²SCAN+U (U = 1.7 eV on Mn and 3 eV on W)", "program": "dft"}, "notes": ["The remaining notes are on the crystal's structure and ground state.", "The gap in r²SCAN+U may be too narrow, but a U on Mo or W can also open a gap in a crystal that is really a metal.", "The magnetic orders were compared without spin–orbit coupling, which is strong on W, and can change which is lowest.", "r²SCAN+U can choose the wrong magnetic order, or give one to a crystal that really has none."], "caution": "Some of these results are doubtful; see the notes after them.", "structure": {"cell": {"a": 5.673, "b": 5.705, "c": 8.063, "alpha": 90.16, "beta": 89.86, "gamma": 90.68}, "sites": [["Sr", "1a", 0, 0, 0], ["Sr", "1a", 0.0194, 0.0764, 0.4974], ["Sr", "1a", 0.5084, 0.5668, 0.4946], ["La", "1a", 0.5083, 0.5009, 0.006], ["Mn", "1a", 0.0082, 0.5382, 0.7461], ["Mn", "1a", 0.5085, 0.0341, 0.2504], ["W", "1a", 0.0109, 0.5376, 0.2497], ["W", "1a", 0.5071, 0.0374, 0.7474], ["O", "1a", 0.0924, 0.5533, 0.0033], ["O", "1a", 0.2006, 0.8121, 0.2829], ["O", "1a", 0.2348, 0.8446, 0.7152], ["O", "1a", 0.2915, 0.3341, 0.2784], ["O", "1a", 0.3196, 0.3123, 0.7162], ["O", "1a", 0.4392, 0.0584, 0.9839], ["O", "1a", 0.5809, 0.0219, 0.5167], ["O", "1a", 0.6951, 0.7625, 0.7918], ["O", "1a", 0.7208, 0.7372, 0.2055], ["O", "1a", 0.7765, 0.2385, 0.7888], ["O", "1a", 0.8055, 0.2738, 0.204], ["O", "1a", 0.9426, 0.5202, 0.4909]], "relaxed_in": "r²SCAN+U (U = 1.7 eV on Mn and 3 eV on W)", "starting_structure": "a calculated one from the Materials Project"}, "ground_state": {"method": "r²SCAN+U", "program": "dft", "energy_above_hull_meV_per_atom": 12, "magnetic_order": "antiferromagnetic"}, "notes_on_the_results": {"notes": ["Those differ slightly, which adds to the error of any difference between the runs, and can by itself fail a check.", "No barrier is given for O by vacancies, since in the vacancy's supercell, atoms over 4.5 Å from the vacancy ended with their orbitals filled otherwise than in the perfect crystal. The search ran in the learned potential PET-OMat, in a supercell of 80 atoms that repeats every 11.3 Å, with the crystal's lattice held. The vacancy is made by removing O²⁻, against a uniform background charge. The lattice is r²SCAN+U's, and HSE06's own could give another barrier. As the potential relaxes it in this supercell, without DFT, the vacancy is lowest at O2. It is as low at O5, 0.01 eV higher at O6, 0.02 eV higher at O3 and 0.05 eV higher at O10. In HSE06, O1 is the lowest, and O12 is 0.01 eV higher, O3 is 0.05 eV higher, O7 is 0.10 eV higher, O4 is 0.10 eV higher, O6 is 0.11 eV higher, O5 is 0.17 eV higher, O10 is 0.17 eV higher, O11 is 0.23 eV higher, O2 is 0.28 eV higher, O8 is 0.32 eV higher and O9 is 0.51 eV higher. Energies are counted from the vacancy's lowest form, and the potential's values, in the same supercell, are in brackets. Those values and all of the potential's other figures below come from structures that the potential relaxed and DFT didn't. The potential's figures are counted from its own lowest form, which it puts 0.26 eV below the one that is lowest in HSE06. The vacancy's hops calculated in HSE06 are one from O1 to O3, of 2.97 Å along [1 2 −2], with its saddle at 1.22 eV (1.27); one from O1 to O8, of 3.08 Å along [2 −1 1], at 1.37 eV (1.28). The potential's own energies, on structures that it relaxed and DFT didn't, give 1.28 eV in this supercell. DFT has no energy for the saddle that limits the path, so none of its figures counts as a value. In the supercell the potential has 1.32 eV for the saddle that limits its own easiest path, and on the same structures, with no atom moved, a second potential, MACE-MPA-0, has 1.13 eV.", "The remaining notes are on the crystal's structure and ground state.", "The lowest calculated mixture of competing phases rests on the fitted energy of W, with which that metal's compounds are usually off by 0.1 eV for each of its atoms, and seldom by over 0.3. Alloys and other metal-rich compounds of W are left out in r²SCAN+U, and one of them might lower the mixture."]}, "run_times": {"this_calculation": ["HSE06 single point, 37 runs (spin-polarised): from 38 s (40 atoms, 2 k-points) to 7.7 min (79 atoms, 1 k-point, charged cell) on 16 vCPUs, summing to 1.9 h.", "r²SCAN+U single point, 60 runs (spin-polarised): from 24 s (40 atoms, 2 k-points) to 7.3 min (79 atoms, 1 k-point, charged cell) on 4 vCPUs, summing to 2.2 h.", "The learned potential PET-OMat, relaxations and nudged elastic bands for a vacancy's hops, then single points of the smaller cell in MACE-MPA-0 (79 atoms, at least 63 paths, minima and saddles relaxed again with 319 atoms): 2.3 h on 16 vCPUs (AMD EPYC).", "The learned potential PET-OMat, finite-difference Hessian to precondition DFT's steps, 14 runs (79 atoms): 41 to 62 s each on 4 vCPUs (AMD EPYC), summing to 13 min.", "r²SCAN+U single point, 5 runs (79 atoms, 1 k-point, spin-polarised, charged cell): 3.1 to 16 min each on 4 vCPUs, summing to 52 min.", "Together these used 80 vCPU-hours."]}}